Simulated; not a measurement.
{"formula": "Fe2PaF11", "space_group": "Ibam", "property": "relaxed structure and formation energy", "method": {"name": "r²SCAN+U (U = 2.5 eV on Fe)", "program": "dft", "known_error": "On oxides and halides with a U in our tests, it missed measured formation enthalpies by 0.03 eV per atom and volumes by 1% on average."}, "notes": ["A learned potential took the relaxation's first steps, and DFT finished it. No distortion of lower symmetry was looked for, except any that an order of spins or orbitals brings, so the crystal may be unstable against one.", "The values with spin–orbit coupling rest on a further run, with no atom moved and the spins started along c. All the others leave it out. With Pa to Cm we haven't tested the coupling's effect on the formation energy against measurement, and it can differ much between functionals and between programs.", "The hull is built from a list of measured and predicted phases of these elements, in the same method. Most of those were relaxed by a learned potential and then loosely by DFT, which in a few left the potential's cell as it was.", "The energies of the metals with a U, and of O₂, F₂ and Cl₂, each have a shift that is fitted to measured formation enthalpies.", "In our tests on fluorides of Cr and Co, the method favoured the metal's higher valence by about 0.2 eV per metal atom, which bears on the energy above the hull.", "A label such as F1 counts that element's sites, in the structure's order.", "The formation energy is relative to Fe's fitted energy, tetragonal Pa and F₂'s fitted energy.", "Our list of phases has no other structure of this formula, so none was compared.", "Few compounds of Pa have been made, so a missing competing phase is likelier than usual.", "Protactinium has no stable isotope, so this crystal is radioactive.", "In our tests on five chlorides and bromides, the gap in r²SCAN with a U was up to 1.5 eV too narrow. We have tested no fluoride, whose gap may be several eV too narrow.", "r²SCAN+U can choose the wrong magnetic order, or give one to a crystal that really has none."], "values": {"formation_energy_eV_per_atom": -3.15, "energy_above_hull_meV_per_atom": 91, "band_gap_eV": 3.52, "gap_is_direct": true, "least_direct_gap_eV": 3.52, "density_g_per_cm3": 4.91, "volume_Å3_per_atom": 13.32, "magnetic_order": "antiferromagnetic", "kind_of_order_is_decided_in_this_method": true, "net_moment_μB_per_formula_unit": 0.0, "formation_energy_with_spin_orbit_eV_per_atom": -3.158, "band_gap_with_spin_orbit_eV": 3.49, "dimensions_of_bonding": 3, "is_polar": false, "nearest_neighbours_Å": {"Fe–F": 1.93, "Pa–F": 2.19}, "neighbours": {"Fe": "7 F at 1.93 to 2.08 Å", "Pa": "8 F (4 at 2.19 and 4 at 2.22 Å) [PaF₈ square antiprism]", "F1": "2 Fe at 1.94 Å (180° apart)", "F2": "2 Fe at 1.93 and 1.95 Å (166° apart)", "F3": "1 Fe at 2.04 Å and 1 Pa at 2.22 Å", "F4": "1 Fe at 2.08 Å and 1 Pa at 2.19 Å"}, "shortest_distances_of_other_pairs_Å": {"Fe–Fe": 3.85}, "lowest_mixture_of_other_formulas": [{"formula": "FeF3", "space_group": "R-3c", "share_of_atoms": 0.571, "formation_energy_eV_per_atom": -2.638, "structure_is_from": "the Materials Project"}, {"formula": "PaF5", "space_group": "I-42d", "share_of_atoms": 0.429, "formation_energy_eV_per_atom": -4.045, "structure_is_from": "our own calculations"}], "energy_above_that_mixture_meV_per_atom": 91}, "structure": {"cell": {"a": 7.234, "b": 9.502, "c": 10.853}, "sites": [["Fe", "8j", 0.1259, 0.3201, 0], ["Pa", "4a", 0, 0, 0.25], ["F", "4d", 0.5, 0, 0], ["F", "8j", 0.1368, 0.7272, 0], ["F", "16k", 0.0979, 0.186, 0.145], ["F", "16k", 0.231, 0.0677, 0.3663]], "relaxed_in": "r²SCAN+U (U = 2.5 eV on Fe)", "before_relaxation": {"source": "a calculated one from the Alexandria database", "space_group": "Ibam", "cell": {"a": 7.327, "b": 9.626, "c": 10.949}, "sites": [["Fe", "8j", 0.1288, 0.3203, 0], ["Pa", "4a", 0, 0, 0.25], ["F", "4d", 0.5, 0, 0], ["F", "8j", 0.1369, 0.7256, 0], ["F", "16k", 0.0965, 0.1826, 0.1439], ["F", "16k", 0.2319, 0.0694, 0.3645]]}}, "notes_on_the_results": {"notes": ["Through its 7 F, Fe shares corners with 3 Fe and 4 Pa. Through its 8 F, Pa shares corners with 8 Fe.", "The relaxed crystal is itself among the listed phases, one from Alexandria.", "Occupations of the d shells' natural orbitals, out of 1 for each spin, with U = 2.5 eV on Fe: Fe, majority 0.99 × 5 and minority 0.17, 0.16, 0.14, 0.08, 0.07.", "The band gap is direct, at a point near k = (0.25, 0, 1). The conduction bands are as low at a point near k = (0.62, 0, 0), to within 0.01 eV. Here k is in the reciprocal axes of the conventional cell."]}, "run_times": {"relaxation_and_ground_state": ["The learned potential PET-OMat, first guess at the structure, which DFT may not use (28 atoms): 12 s on 4 vCPUs (AMD EPYC).", "r²SCAN+U single point, 7 runs (28 atoms): from 35 s (3×3×3 k-mesh, light settings) to 2.2 min (32 k-points, spin-polarised) on 4 vCPUs (Intel Xeon), summing to 8.3 min.", "r²SCAN+U single point, 8 runs (spin-polarised): from 17 s (28 atoms, 3×3×3 k-mesh, light settings) to 79 s (28 atoms, 96 k-points) on 16 vCPUs (Intel Xeon), summing to 5.8 min.", "r²SCAN+U relaxation, 2 runs (28 atoms, 32 k-points, spin-polarised): 2.0 min (6 steps) and 2.2 min (8 steps) on 16 vCPUs (Intel Xeon).", "r²SCAN+U single point with band energies, 3 runs (28 atoms, spin-polarised): from 63 s (3×3×3 k-mesh, bands at 11 k-points) to 2.9 min (96 k-points, bands at 46 k-points) on 16 vCPUs (Intel Xeon), summing to 6.5 min.", "r²SCAN+U+SOC single point with band energies (28 atoms, 3×3×3 k-mesh, bands at 11 k-points): 5.0 min on 16 vCPUs (Intel Xeon).", "Together these used 6.3 vCPU-hours."]}}